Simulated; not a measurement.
{"formula": "InAl2As3", "space_group": "Cc", "property": "point defect", "of": {"defect": "interstitial Al"}, "method": {"name": "r²SCAN+rVV10 supercell at one k-point, searched from several starting structures in PBEsol, corrected for its size, and set against HSE06's band edges", "program": "VASP 6.6.1, with our DFT code for the band edges and the permittivity, and pydefect 0.10.1 for the correction", "known_error": "This sort of defect wasn't checked systematically, but donors' levels deeper than 0.1 eV were 0.4 eV from measured ones on average, and anion vacancies' 0.6 eV; formation energies were 0.5 eV off for Schottky and Frenkel pairs, nearly all in halides, and a like calculation of neutral oxygen vacancies was 0.8 eV off."}, "notes": ["Charges from +3 to +1 were calculated, in a supercell of 48 atoms whose images lie 10.8 Å apart. There, at one mean-value k-point, away from Γ, VASP relaxed seven defect structures with PBEsol, and then, with r²SCAN+rVV10, the best at each charge that the defect held. A relaxation stops, often at its first step in the second functional, once it is predicted to gain under 4 meV more in the first or 8 meV in the second, and that gain is counted. One that runs out of steps may have up to 50 meV left. The size correction (after Kumagai and Oba) uses a static permittivity of 11.4 to 11.6 by axis.", "The remaining notes are on the crystal's structure and ground state.", "The gap in r²SCAN+rVV10 is typically 20 to 30% too narrow, by our tests."], "caution": "Some of these results are doubtful; see the notes after them.", "values": {"host_band_gap_eV": 2.04, "stable_charges": [3, 2, 1, 0], "further_charges_may_be_stable": true, "transition_levels": [{"charges": "+3/+2", "above_valence_band_eV": 0.86, "below_conduction_band_eV": 1.17}, {"charges": "+2/+1", "above_valence_band_eV": 1.21, "below_conduction_band_eV": 0.83}, {"charges": "+1/0", "above_valence_band_eV": 2.02, "below_conduction_band_eV": 0.01, "kind": "shallow donor"}], "formation_energy_with_fermi_level_at_valence_band_top_eV": {"+3": 0.66, "+2": 1.52, "+1": 2.73, "0": 4.75}, "formation_energy_with_fermi_level_in_mid_gap_eV": 3.56, "growth_for_these_energies": {"favours_the_defect": "most", "chemical_potentials_from_elements_at_0_K_eV": {"Al": -0.49}, "in_equilibrium_with": ["elemental In", "solid AlAs from the Materials Project"]}, "opposite_growth": {"chemical_potentials_from_elements_at_0_K_eV": {"Al": -1.22}, "in_equilibrium_with": ["elemental As", "solid InAlAs₂ from Alexandria"], "adds_to_formation_energy_eV": 0.72}, "unpaired_electrons": {"+3": 0, "+2": 1, "+1": 0}, "capture_of_a_carrier": {"charge_before": 3, "captures": "electron", "zero_phonon_line_eV": 1.18, "relaxation_energy_eV": 0.09, "mean_phonon_energy_meV": null, "huang_rhys_factor": null, "classical_barrier_to_nonradiative_capture_eV": null, "emission_peak_if_radiative_eV": 1.08, "emission_width_at_300_K_eV": 0.16}}, "structure": {"cell": {"a": 7.094, "b": 12.304, "c": 7.09, "beta": 109.35}, "sites": [["In", "4a", 0, 0.0862, 0], ["Al", "4a", 0.0007, 0.2534, 0.5007], ["Al", "4a", 0.0006, 0.4172, 1], ["As", "4a", 0.1075, 0.4178, 0.3675], ["As", "4a", 0.1329, 0.2605, 0.8693], ["As", "4a", 0.1367, 0.0926, 0.3901]], "relaxed_in": "r²SCAN+rVV10", "starting_structure": "a calculated one from the Alexandria database"}, "ground_state": {"method": "r²SCAN+rVV10", "program": "our DFT code", "energy_above_hull_meV_per_atom": 3, "magnetic_order": "none"}, "notes_on_the_results": {"notes": ["Aligned by the mean electrostatic potential, HSE06's valence-band top lies 0.20 eV below r²SCAN+rVV10's, and its conduction-band bottom 0.10 eV above r²SCAN+rVV10's, whose gap is 1.74 eV with the supercell's settings. Unless it is said below, a deep level stays put while those edges move, so its depth changes by that edge's shift.", "The level (+1/0) is shallow: no supercell had that charge, and a hydrogen-like model with a calculated band mass of 0.12 free-electron masses binds it by roughly 0.012 eV.", "At a charge of +3, it has 4 As at 2.46 to 2.52 Å. At a charge of +2, with one unpaired electron and 45% of the atoms' spin on one Al and one In, it has 4 As at 2.51 to 2.55 Å and 4 Al at 2.96 to 3.03 Å. At a charge of +1, it has 4 As at 2.53 to 2.61 Å, 4 Al at 2.88 to 3.04 Å and 1 In at 3.07 Å.", "These energies put the crystal 3 meV per atom above its competing phases of other formulas, which is within the functional's error, so it is taken as level with them, which narrows the chemical potentials' range or fixes them. From its element at 0 K, whatever else that would form, it costs 0.49 eV less.", "At a charge of +3 the defect can capture an electron from the conduction-band bottom, which frees 1.18 eV. The atoms then move, by 1.6 amu^½ Å in mass-weighted distance, and give 0.09 eV to phonons, so the emission peaks at 1.08 eV. They relax too little within the cell for the phonons' energy to be told from noise, but by a classical estimate the band is 0.16 eV wide at half its height at 300 K. As it came, that energy is 28 meV, for a Huang–Rhys factor of 3.3, which is only for information. The two states' parabolas cross 3.2 eV up, which is the classical barrier to capture without light. Any error in HSE06's gap passes into these energies. With so little relaxation the barrier can't be told from noise either. In our tests in GaN, this method's emission peaks were 0.15 to 0.9 eV too low.", "No run was made at a charge of 0, so a deeper state there isn't ruled out. No run was made at a negative charge, since the search stops where PBEsol shows no level of the defect's own for more electrons, so such a state isn't ruled out.", "The size correction reaches 1.8 eV, so the energy at a charge of +3 is less sure. Each charge's spin was chosen in PBEsol, at a k-point that splits degenerate levels, so a higher one may be the true one. Only its likeliest places were calculated, so a lower one may have been missed. Only the nearest neighbours are listed, so longer bonds may be left out."]}, "run_times": {"this_property": ["Our DFT code, r²SCAN single point, 2 runs (12 atoms): 22 s (36 k-points) and 24 s (135 k-points) on 4 vCPUs.", "Our DFT code, r²SCAN single point with band energies, 3 runs (12 atoms): from 26 s (4×4×4 k-mesh, bands at 4 k-points) to 30 s (36 k-points, bands at 64 k-points) on 4 vCPUs (Intel Xeon), summing to 83 s.", "Our DFT code, HSE06 single point with band energies (12 atoms, 36 k-points, bands at 2 k-points): 85 s on 16 vCPUs (AMD EPYC).", "Our DFT code, r²SCAN DFPT Γ-point phonons, permittivity and Born charges with their ground state (12 atoms, 60 k-points, 6×6×6 k-mesh for the density and further k-points of its own for the field's response): 10 min on 4 vCPUs (Intel Xeon 6975P-C).", "pydefect, finite-size charge corrections, 12 runs: 2 to 3 s each on 4 vCPUs, summing to 26 s.", "Its runs, timed or not, include those on the perfect crystal, and any on an element, but not those behind its hull of competing phases."]}}